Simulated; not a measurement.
{"formula": "NaBeB3O6", "space_group": "Pna2_1", "property": "electric field gradients and quadrupole couplings", "method": {"name": "r²SCAN", "program": "dft", "known_error": "In our tests on 74 crystals, 83 quadrupole couplings of various elements lay typically 10% from the measured ones, and within 25% four times in five, though small ones can be far off."}, "notes": ["The gradients are for atoms at rest. Vzz is the tensor's principal value of largest size. A coupling is the size of eQVzz/h, for the isotope's tabulated quadrupole moment Q (Stone, IAEA, INDC(NDS)-0833, 2021). A site's number counts its element's sites in the structure's order.", "The remaining notes are on the crystal's structure and ground state.", "The gap in r²SCAN is typically 20 to 30% too narrow, by our tests."], "caution": "Some of these results are doubtful; see the notes after them.", "values": {"sites": {"Na": {"Vzz_1e21_V_per_m2": -1.06, "asymmetry": 0.64, "isotope": "23Na", "quadrupole_coupling_size_MHz": 2.65, "highest_NQR_line_MHz": 1.41}, "Be": {"Vzz_1e21_V_per_m2": -0.23, "asymmetry": 0.91, "isotope": "9Be", "quadrupole_coupling_size_MHz": 0.289, "highest_NQR_line_MHz": 0.163}, "B1": {"Vzz_1e21_V_per_m2": 2.56, "asymmetry": 0.38, "Vzz_axis": "at 90° to its shortest bond (to O)", "isotope": "11B", "quadrupole_coupling_size_MHz": 2.51, "highest_NQR_line_MHz": 1.28}, "B2": {"Vzz_1e21_V_per_m2": 2.63, "asymmetry": 0.13, "Vzz_axis": "at 88° to its shortest bond (to O)", "isotope": "11B", "quadrupole_coupling_size_MHz": 2.58, "highest_NQR_line_MHz": 1.29}, "B3": {"Vzz_1e21_V_per_m2": 2.59, "asymmetry": 0.46, "Vzz_axis": "at 90° to its shortest bond (to O)", "isotope": "11B", "quadrupole_coupling_size_MHz": 2.54, "highest_NQR_line_MHz": 1.32}, "O1": {"Vzz_1e21_V_per_m2": 7.72, "asymmetry": 0.4, "isotope": "17O", "quadrupole_coupling_size_MHz": 4.78, "highest_NQR_line_MHz": 1.39}, "O2": {"Vzz_1e21_V_per_m2": 5.54, "asymmetry": 0.28, "isotope": "17O", "quadrupole_coupling_size_MHz": 3.43, "highest_NQR_line_MHz": 1.01}, "O3": {"Vzz_1e21_V_per_m2": 8.53, "asymmetry": 0.72, "isotope": "17O", "quadrupole_coupling_size_MHz": 5.28, "highest_NQR_line_MHz": 1.46}, "O4": {"Vzz_1e21_V_per_m2": -6.05, "asymmetry": 0.89, "isotope": "17O", "quadrupole_coupling_size_MHz": 3.75, "highest_NQR_line_MHz": 1.01}, "O5": {"Vzz_1e21_V_per_m2": 8.1, "asymmetry": 0.51, "isotope": "17O", "quadrupole_coupling_size_MHz": 5.01, "highest_NQR_line_MHz": 1.44}, "O6": {"Vzz_1e21_V_per_m2": -5.43, "asymmetry": 0.8, "isotope": "17O", "quadrupole_coupling_size_MHz": 3.36, "highest_NQR_line_MHz": 0.919}}}, "structure": {"cell": {"a": 9.2, "b": 11.881, "c": 4.335}, "sites": [["Na", "4a", 0.1744, 0.1121, 0], ["Be", "4a", 0.0911, 0.5436, 0.0622], ["B", "4a", 0.0683, 0.7574, 0.1091], ["B", "4a", 0.083, 0.3356, 0.2274], ["B", "4a", 0.2222, 0.8976, 0.3869], ["O", "4a", 0.029, 0.2392, 0.3617], ["O", "4a", 0.0382, 0.4409, 0.2978], ["O", "4a", 0.1039, 0.8651, 0.2105], ["O", "4a", 0.1134, 0.6612, 0.2321], ["O", "4a", 0.1948, 0.3131, 0.0238], ["O", "4a", 0.2442, 0.506, 0.9164]], "relaxed_in": "r²SCAN", "starting_structure": "a measured one from the Crystallography Open Database"}, "ground_state": {"method": "r²SCAN", "program": "dft", "energy_above_hull_meV_per_atom": 9, "magnetic_order": "none"}, "notes_on_the_results": {"notes": ["By Löwdin's projections, B1's p orbital along the axis of Vzz holds 0.52 electrons, and the two across it 0.61 each on average; B2's p orbital along the axis of Vzz holds 0.51 electrons, and the two across it 0.62 each on average; B3's p orbital along the axis of Vzz holds 0.52 electrons, and the two across it 0.62 each on average. These counts move charge from anions to cations, so they compare only between sites with like neighbours, and to about 0.03 electron. In our tests an imbalance of under 0.2 electron followed the gradient poorly.", "Where the asymmetry is near 1, Vzz's sign and axis say little."]}, "run_times": {"this_property": ["r²SCAN single point with electric field gradients (44 atoms, 84 k-points): 17 s on 16 vCPUs (AMD EPYC).", "r²SCAN single point (44 atoms, 84 k-points): 24 s on 16 vCPUs (AMD EPYC).", "Together these used 11 vCPU-minutes."]}}